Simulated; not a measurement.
{"material": "amorphous SiO₂/largely crystalline HfO₂ with an oxide layer of 50% Dy and 50% Pa", "family": "dipole layers between amorphous silica and largely crystalline hafnia", "design": {"dopant": "Dy", "codopant": "Pa", "share": 50}, "added_cations_1e14_per_cm2": {"Dy": 3.63, "Pa": 3.63}, "method": "Learned potentials made this structure. NEP89 quenched the two films, and PET-MAD relaxed them, and then, with every mass set to 25 u, melted the middle of the stack at 5000 K, held it at 3200 K for 4.5 ps, cooled it to 1400 K in 9 ps and then to 100 K, and relaxed it. r²SCAN in our DFT code at 500 eV (PAW, Γ point, dipole correction) then relaxed it for up to 12 steps, towards 0.12 eV/Å. Atoms tagged 0 stayed where the potentials put them, and those tagged 2 moved as one body. The undoped stacks' and crystalline oxides' values were calculated beforehand in our DFT code, with the same PAW files. A threshold shift is the vacuum step of a blank, which is the same stack with a layer of HfO₂, less this stack's. The learned potential is poor for open 4f shells, so it melted Y in place of Dy, and only the DFT relaxation tells the two apart. There Dy is trivalent, with its 4f electrons held in the core, so their levels are left out of the gap.", "check_against_measurements": "This method missed its check: for six elements, differences between mean shifts were 0.32 V off, where 0.25 was allowed and predicting no change gives 0.44. That supports a large change's direction, and not its size. The other quantities are unchecked. Measured with Dy alone, in other stacks: about −0.25 V from a 1 nm cap, of which an unknown share reached the interface (Van Elshocht et al., Journal of Vacuum Science and Technology B 27, 209, 2009). No measured shift was compared for Pa.", "limits": "There is no silicon channel, gate metal or fixed charge, and the layer was put at the interface by hand. The potentials have no explicit long-range electrostatics. PET-MAD's energies favour large dipoles more than r²SCAN's do, so it probably exaggerates differences between layers. The slab's free faces can set its gap. The melt's height is fixed by an assumed volume for each oxide, which the added thickness mostly repeats.", "note": "This is one small glass. Its step scatters from glass to glass by 0.6 to 1.2 V, depending on the layer, so only the mean of many is a prediction. A state's shares are as our DFT code divides it among the atoms, and another division would give other shares.", "caution": "Some of these results are doubtful; see the notes after them.", "zero_of_the_shifts": "The blank only adds HfO₂ to HfO₂, which should shift nothing, yet its vacuum step lies 0.26 ± 0.05 V from that of the stack with no layer, for an unknown cause. So the zero of these shifts is unsure by about that much, and those from the blank were mostly more negative than the measured ones. This layer's mean shift is negative from the blank and positive from the stack with no layer, so the calculation doesn't show which way it moves a threshold.", "threshold_shift_of_all_cells_V": {"mean": -0.192, "standard_error": 0.068, "cells": 128, "mean_from_the_stack_with_no_layer": 0.073}, "r2SCAN": {"vacuum_step_hafnia_less_silica_eV": -0.503, "slab_gap_eV": 2.513, "highest_filled_state_shares": {"O": 0.95, "Si": 0.0, "Hf": 0.05, "Dy": 0.0, "Pa": 0.0}, "lowest_empty_state_shares": {"O": 0.1, "Si": 0.0, "Hf": 0.0, "Dy": 0.0, "Pa": 0.89}, "threshold_shift_V": -1.115, "largest_force_left_eV_per_angstrom": 0.09, "dopants": {"Dy": {"effective_coordination_number": 5.86, "oxygen_bond_angstrom": 2.297, "share_of_its_oxygens_on_Si": 0.41, "share_of_its_oxygens_on_Hf": 0.55}, "Pa": {"effective_coordination_number": 5.15, "oxygen_bond_angstrom": 2.173, "share_of_its_oxygens_on_Si": 0.47, "share_of_its_oxygens_on_Hf": 0.37}}, "Si_O_Si_bridges": 41, "oxygens_on_one_Si": 14, "O_O_bonds": 0}, "structure_from_the_learned_potentials": {"cell_angstrom": [10.5, 10.5, 30.0], "elements": "O O O O O O Si Si O Si Si O Si Si O O O Si O O O O O Si O Si O O O O O O Si O O Si Si Si O Si O O O O Si O O O Si O O Si Si Si O Si O O O Si O Si O O O Si O O O Si O O O Hf O Hf O O Hf O O O O O Hf Hf O O O O O O Hf O Hf O O O O Hf O O O O O O Hf Hf Hf Hf O O Hf O O O Hf Hf O O O Hf O O O Hf Hf Hf O Hf O O O Hf Hf O O Hf O O O O O Hf Dy O Dy O Pa O O Dy O Pa O O Dy O O O Pa O O O O Pa O O", "tags": "010010110101110000001111100001100101110110010101000011100010001111111111211221122212122212112112111122211112121122222122212122222121121112112111111111111111111111111111", "positions_angstrom": [[6.141, 8.973, 7.578], [5.251, 8.974, 18.08], [9.391, 1.949, 9.338], [10.166, 5.298, 6.532], [0.983, 7.702, 10.081], [6.963, 2.756, 8.69], [8.338, 3.198, 9.441], [10.495, 10.378, 12.261], [1.742, 6.793, 5.76], [4.343, 8.745, 10.779], [8.683, 5.002, 7.138], [9.132, 0.322, 11.448], [7.933, 3.706, 12.545], [3.171, 8.918, 13.497], [5.403, 3.307, 6.732], [3.148, 7.397, 7.936], [1.824, 9.548, 8.261], [3.17, 6.574, 6.532], [3.683, 3.306, 8.71], [4.172, 9.455, 9.327], [5.621, 9.392, 11.567], [9.297, 3.003, 13.206], [9.092, 7.086, 11.017], [3.486, 3.312, 10.33], [4.544, 7.159, 10.499], [0.199, 6.823, 6.282], [8.494, 9.266, 6.854], [4.538, 7.1, 5.803], [6.724, 8.22, 5.282], [3.714, 1.858, 11.104], [8.35, 3.88, 15.482], [7.877, 6.436, 6.916], [0.592, 8.653, 8.848], [1.931, 3.363, 10.957], [10.077, 9.801, 9.331], [9.044, 0.418, 9.814], [0.153, 7.364, 11.427], [6.138, 8.845, 13.012], [7.638, 0.006, 9.092], [7.804, 6.482, 11.77], [4.763, 8.478, 13.89], [3.407, 5.007, 6.783], [8.854, 4.558, 8.711], [0.79, 6.106, 12.174], [5.357, 8.448, 6.221], [7.064, 7.582, 12.671], [4.016, 9.436, 6.563], [8.4, 1.35, 15.252], [8.147, 7.855, 6.072], [7.968, 3.675, 6.452], [6.979, 1.038, 6.745], [7.304, 10.127, 7.565], [2.232, 1.952, 11.862], [5.241, 5.749, 10.187], [6.754, 5.862, 10.712], [4.506, 4.257, 7.699], [0.11, 7.644, 7.684], [5.345, 5.358, 8.612], [5.45, 5.58, 18.8], [3.329, 9.028, 8.011], [9.567, 7.525, 5.304], [6.842, 2.643, 7.08], [7.993, 3.375, 10.98], [2.126, 8.067, 14.327], [3.119, 8.843, 11.856], [9.225, 2.664, 14.82], [4.378, 4.554, 10.893], [3.112, 10.48, 13.977], [8.29, 5.291, 12.745], [4.997, 5.659, 17.197], [0.106, 8.762, 12.268], [1.24, 0.699, 11.591], [10.339, 3.636, 24.716], [3.226, 9.243, 18.528], [8.459, 7.778, 18.559], [10.337, 10.326, 23.19], [5.088, 9.208, 22.903], [6.893, 2.468, 20.987], [5.026, 6.524, 20.587], [5.087, 6.486, 22.704], [5.088, 3.956, 22.894], [6.836, 3.637, 24.713], [4.855, 2.998, 19.6], [8.587, 9.211, 22.897], [5.194, 1.219, 20.517], [6.837, 5.075, 23.184], [10.34, 6.442, 24.656], [10.335, 1.193, 24.667], [6.627, 3.143, 17.598], [1.587, 9.206, 22.899], [10.239, 5.242, 21.001], [3.364, 5.459, 21.096], [1.587, 7.734, 24.287], [3.416, 0.222, 21.145], [4.42, 2.325, 17.673], [8.588, 3.961, 22.901], [8.86, 10.313, 19.031], [6.734, 7.773, 20.44], [1.563, 5.301, 19.021], [7.004, 9.224, 19.006], [5.095, 1.235, 22.706], [8.588, 6.488, 22.701], [3.334, 8.882, 24.718], [6.836, 10.332, 21.047], [3.542, 7.854, 20.127], [1.119, 2.646, 19.759], [6.841, 3.848, 19.51], [1.588, 2.487, 24.292], [8.548, 6.657, 20.448], [5.087, 7.735, 24.29], [3.838, 0.745, 18.838], [8.804, 2.632, 19.253], [10.34, 5.073, 23.184], [3.338, 6.44, 24.659], [1.592, 6.483, 22.701], [10.336, 8.883, 24.714], [3.337, 10.32, 23.189], [10.365, 8.825, 18.483], [6.837, 6.443, 24.658], [6.838, 8.884, 24.716], [8.589, 1.241, 22.706], [1.589, 0.971, 20.536], [1.589, 3.954, 22.897], [7.466, 9.76, 16.793], [3.339, 3.634, 24.714], [3.338, 5.072, 23.184], [8.587, 7.738, 24.286], [5.089, 2.489, 24.288], [3.34, 1.192, 24.659], [8.439, 1.122, 20.613], [1.584, 1.234, 22.709], [6.783, 5.283, 21.064], [6.392, 5.662, 16.313], [6.838, 10.326, 23.191], [10.451, 4.169, 19.267], [1.378, 10.163, 19.055], [10.479, 5.819, 14.948], [8.588, 2.488, 24.293], [1.691, 7.811, 18.34], [10.287, 0.329, 21.143], [6.842, 1.194, 24.666], [2.547, 5.173, 14.702], [5.332, 1.427, 16.109], [1.762, 6.658, 20.34], [6.125, 3.562, 15.363], [8.146, 7.49, 15.16], [8.023, 1.414, 17.453], [2.126, 2.447, 13.394], [1.687, 0.808, 15.444], [10.17, 4.737, 17.312], [10.236, 7.88, 16.628], [5.274, 9.749, 15.92], [0.275, 2.715, 15.268], [8.818, 5.965, 16.469], [10.373, 7.727, 20.258], [2.592, 2.022, 16.709], [1.903, 6.898, 16.132], [6.602, 3.298, 13.286], [10.337, 10.446, 16.588], [8.421, 5.205, 19.07], [8.928, 9.41, 15.251], [3.969, 6.843, 16.89], [6.482, 0.804, 18.89], [4.346, 4.193, 16.769], [10.461, 0.156, 13.867], [1.056, 4.549, 13.672], [6.901, 9.789, 14.066], [3.009, 9.687, 16.561]]}, "structure_after_r2SCAN": {"cell_angstrom": [10.5, 10.5, 30.0], "elements": "O O O O O O Si Si O Si Si O Si Si O O O Si O O O O O Si O Si O O O O O O Si O O Si Si Si O Si O O O O Si O O O Si O O Si Si Si O Si O O O Si O Si O O O Si O O O Si O O O Hf O Hf O O Hf O O O O O Hf Hf O O O O O O Hf O Hf O O O O Hf O O O O O O Hf Hf Hf Hf O O Hf O O O Hf Hf O O O Hf O O O Hf Hf Hf O Hf O O O Hf Hf O O Hf O O O O O Hf Dy O Dy O Pa O O Dy O Pa O O Dy O O O Pa O O O O Pa O O", "tags": "010010110101110000001111100001100101110110010101000011100010001111111111211221122212122212112112111122211112121122222122212122222121121112112111111111111111111111111111", "positions_angstrom": [[6.141, 8.973, 7.578], [5.365, 9.322, 18.028], [9.391, 1.949, 9.338], [10.166, 5.298, 6.532], [0.991, 7.728, 10.086], [6.963, 2.756, 8.69], [8.342, 3.198, 9.441], [10.551, 10.502, 12.238], [1.742, 6.793, 5.76], [4.368, 8.758, 10.788], [8.683, 5.002, 7.138], [9.154, 0.356, 11.443], [8.009, 3.83, 12.521], [3.182, 9.005, 13.538], [5.403, 3.307, 6.732], [3.148, 7.397, 7.936], [1.824, 9.548, 8.261], [3.17, 6.574, 6.532], [3.683, 3.306, 8.71], [4.172, 9.455, 9.327], [5.654, 9.446, 11.536], [9.395, 3.208, 13.221], [9.061, 7.35, 11.092], [3.546, 3.358, 10.337], [4.57, 7.176, 10.492], [0.199, 6.823, 6.282], [8.494, 9.266, 6.854], [4.538, 7.1, 5.803], [6.724, 8.22, 5.282], [3.76, 1.919, 11.14], [8.452, 4.038, 15.588], [7.877, 6.436, 6.916], [0.592, 8.653, 8.848], [2.003, 3.467, 10.973], [10.077, 9.801, 9.331], [9.046, 0.419, 9.81], [0.155, 7.504, 11.446], [6.172, 8.964, 13.005], [7.638, 0.006, 9.092], [7.79, 6.619, 11.758], [4.814, 8.768, 13.951], [3.407, 5.007, 6.783], [8.854, 4.558, 8.711], [0.768, 6.217, 12.153], [5.357, 8.448, 6.221], [6.925, 7.574, 12.715], [4.016, 9.436, 6.563], [8.542, 1.517, 15.215], [8.147, 7.855, 6.072], [7.968, 3.675, 6.452], [6.979, 1.038, 6.745], [7.304, 10.127, 7.565], [2.278, 2.048, 11.873], [5.297, 5.788, 10.173], [6.827, 5.96, 10.64], [4.506, 4.257, 7.699], [0.11, 7.644, 7.684], [5.345, 5.358, 8.612], [5.605, 5.97, 18.764], [3.329, 9.028, 8.011], [9.567, 7.525, 5.304], [6.842, 2.643, 7.08], [8.03, 3.398, 10.984], [2.242, 8.117, 14.45], [3.172, 8.817, 11.898], [9.315, 2.871, 14.834], [4.484, 4.566, 10.895], [2.956, 10.594, 13.828], [8.354, 5.414, 12.661], [5.105, 5.983, 17.18], [0.238, 8.895, 12.288], [1.249, 0.845, 11.532], [10.531, 4.074, 24.645], [3.341, 9.623, 18.438], [8.581, 8.19, 18.541], [10.53, 10.764, 23.12], [5.28, 9.646, 22.832], [7.087, 2.856, 20.878], [5.184, 6.956, 20.533], [5.279, 6.924, 22.633], [5.28, 4.394, 22.823], [7.028, 4.075, 24.643], [5.007, 3.388, 19.566], [8.78, 9.649, 22.827], [5.354, 1.624, 20.473], [7.03, 5.513, 23.113], [10.532, 6.88, 24.585], [10.528, 1.631, 24.597], [6.718, 3.516, 17.579], [1.779, 9.644, 22.828], [10.391, 5.636, 20.905], [3.543, 5.882, 21.035], [1.779, 8.172, 24.217], [3.616, 0.591, 21.1], [4.624, 2.614, 17.657], [8.781, 4.399, 22.831], [8.936, 10.763, 18.939], [6.878, 8.194, 20.408], [1.761, 5.719, 18.978], [7.119, 9.622, 18.97], [5.288, 1.673, 22.636], [8.78, 6.927, 22.63], [3.527, 9.32, 24.647], [7.044, 10.786, 20.922], [3.674, 8.256, 20.044], [1.267, 3.039, 19.669], [6.988, 4.263, 19.456], [1.78, 2.925, 24.222], [8.706, 7.057, 20.372], [5.279, 8.173, 24.22], [3.797, 1.181, 18.842], [8.965, 3.043, 19.133], [10.532, 5.511, 23.114], [3.53, 6.878, 24.589], [1.784, 6.921, 22.631], [10.528, 9.322, 24.644], [3.53, 10.758, 23.119], [10.493, 9.203, 18.385], [7.029, 6.881, 24.588], [7.03, 9.322, 24.646], [8.781, 1.679, 22.636], [1.82, 1.367, 20.427], [1.782, 4.392, 22.827], [7.597, 10.061, 16.741], [3.531, 4.072, 24.644], [3.531, 5.51, 23.114], [8.779, 8.177, 24.215], [5.281, 2.927, 24.218], [3.532, 1.63, 24.588], [8.692, 1.558, 20.547], [1.776, 1.672, 22.639], [6.986, 5.705, 20.985], [6.505, 5.985, 16.282], [7.03, 10.764, 23.121], [10.636, 4.576, 19.183], [1.493, 10.51, 19.01], [10.47, 5.93, 14.834], [8.78, 2.926, 24.222], [1.817, 8.214, 18.211], [10.499, 0.744, 21.059], [7.034, 1.632, 24.596], [2.554, 5.252, 14.757], [5.581, 1.771, 16.033], [1.929, 7.066, 20.311], [6.205, 3.903, 15.343], [8.284, 7.745, 15.092], [8.054, 1.793, 17.392], [2.154, 2.564, 13.397], [1.845, 1.098, 15.414], [10.5, 5.256, 17.247], [10.278, 8.087, 16.588], [5.455, 10.082, 15.876], [0.359, 2.926, 15.286], [8.917, 6.271, 16.461], [10.534, 8.124, 20.187], [2.838, 2.361, 16.531], [1.927, 6.902, 16.264], [6.704, 3.446, 13.309], [10.54, 10.623, 16.532], [8.592, 5.616, 18.921], [9.037, 9.687, 15.209], [4.04, 7.124, 16.86], [6.394, 1.17, 18.701], [4.469, 4.507, 16.796], [10.498, 0.338, 13.827], [1.093, 4.712, 13.644], [7.044, 9.921, 13.964], [3.248, 10.161, 16.48]]}, "notes_on_the_results": {"known_limit": "Where our DFT code holds a lanthanide's 4f shell in the core, it uses pslibrary's PAW files with an added f projector. That projector was set by agreement with VASP, so a repeat in VASP isn't wholly independent. "}, "run_times": ["melt and quench of 2 cells with the learned potential PET-MAD, 64 runs (168 atoms): 2,068 to 5,717 s each on 4 vCPUs (AMD EPYC, Intel Xeon).", "r²SCAN relaxation in our DFT code, 128 runs (168 atoms): 324 to 1,745 s each on 16 vCPUs (AMD EPYC, Intel Xeon).", "HSE06 single point in our DFT code, 4 runs (168 atoms): 558 to 1,203 s each on 16 vCPUs (AMD EPYC, Intel Xeon)."]}